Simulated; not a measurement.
{"formula": "Y2NiCu3Ga4", "space_group": "P-4m2", "property": "orbital make-up of the electronic states", "method": {"name": "r²SCAN, with Löwdin's projections of the states", "program": "our DFT code", "known_error": "In our tests on 61 crystals, our DFT code and VASP agreed within 0.05 eV on a centre and 1 point on a share nine times in ten, but another choice of orbitals often changes a share by 10 to 60% of itself, and typically moves a centre by 0.1 eV, or by 0.3 for an early metal's d and 0.7 for a metal's p."}, "notes": ["Our DFT code projects the states on free atoms' orbitals, made orthogonal by Löwdin's method, and our own script averages over energy, so counts and shares are approximate.", "A shell's centre is the mean energy of the middle 80% of its filled states, over all its element's atoms, and its marks are the means around their 10% and 90% points. Its count includes its share of the bonds, so a formally empty shell has one too.", "Energies are from the Fermi level, and states are counted down to −12 eV, or −17 for Y 4d, Ga 4s and Ga 4p. A shell may have gaps between its marks, so its centre is a mean and needn't be a level. Weight in a distant band can pull a mark far out, and the centre too.", "Densities of states are of both spins, and are converged to about 5%, except beside narrow peaks and in dips. Those at the Fermi level are averaged over about 0.1 eV, so beside a steep edge they take in its tail.", "The rest of the states lies in shells that aren't named, such as most elements' outer s, or in no orbital, as between the atoms. Most metals' empty p shells aren't projected on, so their neighbours' counts and shares take in part of that weight.", "The d shell of Y is wide enough to take in part of the neighbours' states, so its weight in the filled states and at the Fermi level can be too high."], "structure": {"cell": {"a": 4.075, "c": 9.992}, "sites": [["Y", "2g", 0, 0.5, 0.2448], ["Ni", "1a", 0, 0, 0], ["Cu", "1b", 0.5, 0.5, 0], ["Cu", "2g", 0, 0.5, 0.6369], ["Ga", "1c", 0.5, 0.5, 0.5], ["Ga", "1d", 0, 0, 0.5], ["Ga", "2g", 0, 0.5, 0.8752]], "relaxed_in": "r²SCAN", "starting_structure": "a calculated one from the Alexandria database"}, "values": {"filled_shells": {"Y 4d": {"electrons_per_atom": 2.1, "centre_eV": -2.4, "lower_mark_eV": -6.8, "upper_mark_eV": -0.3}, "Ni 3d": {"electrons_per_atom": 8.9, "centre_eV": -1.78, "lower_mark_eV": -2.8, "upper_mark_eV": -0.8}, "Cu 3d": {"electrons_per_atom": 9.7, "centre_eV": -3.52, "lower_mark_eV": -4.2, "upper_mark_eV": -2.6}, "Ga 4s": {"electrons_per_atom": 1.2, "centre_eV": -6.74, "lower_mark_eV": -9.2, "upper_mark_eV": -2.2}, "Ga 4p": {"electrons_per_atom": 2.5, "centre_eV": -2.87, "lower_mark_eV": -6.6, "upper_mark_eV": -0.5}}, "states_at_the_fermi_level_per_eV_per_atom": 0.48, "mean_states_per_eV_per_atom_in_ranges_from_the_fermi_level": {"−1.5 to 0 eV": 0.62, "−0.3 to 0 eV": 0.5, "0 to 0.3 eV": 0.49, "0 to 1.5 eV": 0.36}, "shares_at_the_fermi_level_percent": {"Ga 4p": 34, "Y 4d": 33, "Ni 3d": 15, "Cu 3d": 7, "Ga 4s": 3, "the rest": 7}, "states_at_the_fermi_level_per_eV_per_atom_of_its_element": {"Y 4d": 0.81, "Ni 3d": 0.74, "Cu 3d": 0.12, "Ga 4s": 0.035, "Ga 4p": 0.42}}, "ground_state": {"method": "r²SCAN", "program": "our DFT code", "energy_above_hull_meV_per_atom": 25, "magnetic_order": "none"}, "notes_on_the_results": {"notes": ["Within 1.5 eV of the Fermi level the density of states, per eV and atom and averaged over about 0.1 eV, is highest (0.97) at the lower end of that range. Within 1.5 eV of the Fermi level it is lowest (0.22) at the upper end of that range."]}, "run_times": {"this_property": ["Our DFT code, r²SCAN single point with density of states (10 atoms, 324 k-points, 1,792-point k-mesh for the density of states): 35 s on 16 vCPUs (AMD EPYC)."]}}